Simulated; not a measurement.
{"formula": "Ni2CuZn8", "space_group": "C2/m", "property": "relaxed structure and formation energy", "method": {"name": "r²SCAN", "program": "dft", "known_error": "On alloys and other crystals with few anions or none in our tests, it missed measured formation enthalpies by 0.05 eV per atom and volumes by 1.5% on average. Its competing phases and elements may have used any of our builds. Put on one zero, their energies agreed within 0.13 meV per atom in nine of ten, but about one magnetic run in fifty ended in another state."}, "notes": ["A learned potential took the relaxation's first steps, and DFT finished it. No distortion of lower symmetry was looked for, except any that an order of spins or orbitals brings, so the crystal may be unstable against one.", "The hull is built from a list of measured and predicted phases of these elements, in the same method. Most of those were relaxed by a learned potential and then loosely by DFT, which in a few left the potential's cell as it was.", "In our tests the cohesive energies of 22 transition metals missed by 0.4 eV per atom on average, and a compound carries its elements' errors in proportion.", "The states at the Fermi level are averaged over about 0.1 eV.", "A label such as Zn1 counts that element's sites, in the structure's order.", "The formation energy is relative to ferromagnetic fcc Ni, fcc Cu and hcp Zn.", "Our list of phases has no other structure of this formula, so none was compared."], "structure": {"cell": {"a": 13.033, "b": 3.8, "c": 6.038, "beta": 110.06}, "sites": [["Ni", "4i", 0.2764, 0, 0.3546], ["Cu", "2a", 0, 0, 0], ["Zn", "4i", 0.1032, 0, 0.4565], ["Zn", "4i", 0.1805, 0, 0.9111], ["Zn", "4i", 0.3553, 0, 0.7996], ["Zn", "4i", 0.4561, 0, 0.2707]], "relaxed_in": "r²SCAN", "before_relaxation": {"source": "a calculated one from the Alexandria database", "space_group": "C2/m", "cell": {"a": 13.316, "b": 3.841, "c": 6.11, "beta": 109.27}, "sites": [["Ni", "4i", 0.276, 0, 0.3542], ["Cu", "2a", 0, 0, 0], ["Zn", "4i", 0.1031, 0, 0.4569], ["Zn", "4i", 0.1809, 0, 0.9114], ["Zn", "4i", 0.3551, 0, 0.7984], ["Zn", "4i", 0.4556, 0, 0.2702]]}}, "values": {"formation_energy_eV_per_atom": -0.127, "energy_above_hull_meV_per_atom": 57, "cohesive_energy_eV_per_atom": 2.4, "band_gap_eV": 0.0, "states_at_fermi_level_per_eV_per_atom": 0.31, "unenhanced_sommerfeld_coefficient_mJ_per_K2_per_mol_of_atoms": 0.73, "density_g_per_cm3": 8.32, "volume_Å3_per_atom": 12.77, "magnetic_order": "none", "dimensions_of_bonding": 3, "is_polar": false, "nearest_neighbours_Å": {"Ni–Zn": 2.48, "Cu–Zn": 2.59}, "neighbours": {"Ni": "10 Zn at 2.48 to 2.67 Å and 2 Ni at 2.83 Å [cuboctahedron]", "Cu": "12 Zn at 2.59 to 2.69 Å [cuboctahedron]", "Zn1": "3 Ni (2 at 2.48 and 1 at 2.54 Å), 8 Zn at 2.58 to 2.91 Å and 1 Cu at 2.62 Å", "Zn2": "3 Ni (1 at 2.54 and 2 at 2.67 Å), 8 Zn (3 at 2.58, 3 at 2.59 and 2 at 2.73 Å) and 1 Cu at 2.59 Å [cuboctahedron]", "Zn3": "3 Ni (2 at 2.51 and 1 at 2.53 Å), 7 Zn at 2.59 to 2.73 Å and 2 Cu at 2.66 Å [cuboctahedron]", "Zn4": "1 Ni at 2.56 Å, 9 Zn at 2.58 to 2.79 Å and 2 Cu at 2.69 Å [cuboctahedron]"}, "shortest_distances_of_other_pairs_Å": {"Ni–Cu": 3.5, "Cu–Cu": 3.8}, "lowest_mixture_of_other_formulas": [{"formula": "Ni16Zn53", "space_group": "Cmce", "share_of_atoms": 0.746, "formation_energy_eV_per_atom": -0.201, "structure_is_from": "the Materials Project"}, {"formula": "Cu5Zn8", "space_group": "I-43m", "share_of_atoms": 0.236, "formation_energy_eV_per_atom": -0.126, "structure_is_from": "the Materials Project"}, {"formula": "NiZn", "space_group": "P4/mmm", "share_of_atoms": 0.018, "formation_energy_eV_per_atom": -0.254, "structure_is_from": "the Materials Project"}], "energy_above_that_mixture_meV_per_atom": 57}, "notes_on_the_results": {"notes": ["No lower state came from starting with parallel or opposed spins."]}, "run_times": {"relaxation_and_ground_state": ["The learned potential PET-OMat, first guess at the structure, which DFT may not use (11 atoms): 12 s on 4 vCPUs (AMD EPYC).", "r²SCAN single point, 6 runs (11 atoms): from 13 s (243 k-points, light settings) to 18 s (288 k-points, light settings) on 4 vCPUs (AMD EPYC), summing to 91 s.", "r²SCAN single point, 9 runs: from 9 s (11 atoms, 243 k-points, spin-polarised, light settings) to 29 s (22 atoms, 144 k-points, spin-polarised, light settings) on 16 vCPUs (AMD EPYC), summing to 2.4 min.", "r²SCAN relaxation, 2 runs (11 atoms): 22 s (270 k-points, 11 steps) and 29 s (648 k-points, 6 steps) on 16 vCPUs (AMD EPYC).", "r²SCAN single point with band energies (11 atoms, 360 k-points, bands at 414 k-points): 28 s on 16 vCPUs (AMD EPYC).", "Together these used 66 vCPU-minutes."]}}